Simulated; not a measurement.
{"property": "capture of carriers at a defect's level", "host": "α-Al₂O₃", "formula": "Al2O3", "space_group": "R-3c", "defect": "Sn on a site of Al", "symbol": "Sn_Al", "level": "(+1/0)", "series": ["Capture at the levels of Sn_Al in α-Al₂O₃", "Capture at the (+1/0) level of Sn_Al in α-Al₂O₃, alone and with a neighbouring defect", "Capture at the (+1/0) level of defects on a site of Al in α-Al₂O₃", "Capture at the (+1/0) level of Sn on a cation's site, in several hosts"], "method": "Every value is calculated by DFT, and not measured, in our plane-wave PAW DFT code. Each is under its method's name: the screened hybrid HSE06; DD-r²SCAN, which is r²SCAN with a share of 1/ε∞ = 0.322 of unscreened exact exchange; the middle-range hybrid HISS; or plain r²SCAN, whose gap is too narrow. The cell has 190 sites, on r²SCAN's lattice, with one mean-value k-point and smooth cutoffs centred on 510 eV (HSE06 and HISS) and 540 eV (DD-r²SCAN and r²SCAN). Each charge's start came from a search of many sites, shapes and spins in r²SCAN and HSE06, on an earlier build. HSE06 relaxed those starts. To find two states that a downhill path joins, one charge's structure is then given the other charge and relaxed. Each method relaxed both states at those spins, and followed each along the line through the minima, with closed shells kept unpolarised. Lower electronic states were searched for at both minima's structures, and not at the other points. The points take a looser SCF tolerance than the default, which moved a test's energy by under 0.2 meV. Where the carrier leaves its orbital on the defect, the difference of the two curves is extended as a straight line. Levels have Kumagai and Oba's correction (Phys. Rev. B 89, 195205), and count from that method's own band edges. The ions beyond the cell are added, as a second vibration that a point charge displaces, to the relaxation energies, Huang–Rhys factors, light, barriers and cross-sections. Cross-sections follow Alkauskas, Yan and Van de Walle (Phys. Rev. B 90, 075202), on each method's anharmonic curves. All take HSE06's electron–phonon coupling with the bands within 26 meV of the edge, uncorrected for the cell's charge, and a point charge's Sommerfeld factor at HSE06's harmonic mean mass. That analysis is by our own code. There is no spin–orbit coupling, dispersion term, vibrational entropy or narrowing of the gap by vibrations.", "lab_check": {"result": "This kind missed most of the marks that were set before it was compared with measurements. Only its levels passed. The figures are HSE06's, mostly for Si, Ge and GaN, and no gate oxide or silicon nitride was checked.", "levels": "Passed in HSE06 and DD-r²SCAN, and missed in the other two. 55 of 57 were found, and missed by 0.13 eV on average (10% of the gap), and by up to 0.67. DD-r²SCAN's missed by 0.13, HISS's by 0.18 and r²SCAN's by 0.28. Differences within a host missed by 0.14 eV, which is 90% of their mean size, though those over 0.2 eV had the right sign in 93% of pairs. The only three in oxides (Ga₂O₃ and ZnO) were all about 0.4 eV too shallow (34 to 71% of their depth). HSE06's gaps of GaN and AlN are 8% too narrow, and the other hybrids' 5 to 16% too wide. Oxides' gaps may be further off.", "relaxation_energies": "Missed. 20 were too large by 0.17 eV on average (53% of the measured mean), as an offset and not a factor, and the other hybrids' were larger still. In GaN about 0.07 eV of that comes from how the measured ones are defined. Changes within a host were good to 28%, and those over 0.1 eV had the right sign in 96% of pairs. Ten phonon energies were 37% too low, largely as they leave out the ions beyond the cell.", "light": "Missed. All 16 energies were too low, by 0.45 eV on average (17%; DD-r²SCAN's missed by 12% and HISS's by 11%) and by up to 1.3 in ZnO, though changes over 0.2 eV within a host all had the right sign. Ten widths in GaN were within 11% on average, but their order was unreliable.", "cross_sections": "Missed badly. 30 of 44 got a value. The 16 that release under three times their relaxation energy were off by a median factor of 10, and by up to 10⁵. The other 14 were off by a median factor of about 6,000, and by up to 10¹⁰ or more, nearly all too low, as were all 7 at attractive centres.", "barriers": "Missed. The cross-sections' own had a value for only 11, which missed by 0.02 eV on average, or as much as their size. Of the 16 classical barriers on the curves, 8 were under 0.1 eV, and the rest were 0.12 to 2.3 eV. So a high barrier or a small cross-section here doesn't show that the real capture is slow."}, "known_error": "A random sample, of 69 levels of 25 defects, was repeated in HSE06 in a cell about twice as large, at one k-point. In gaps over 2 eV the levels moved by 0.3% of the gap on average, the relaxation energies by 1.5% of their mean and the barriers by 5% of theirs. In narrower gaps those were 1.3%, 7% and 27%, the last mostly in a few cases. Cross-sections typically moved under twofold, but at worst by over 10⁵ (in Ge). By the later, fuller set of those repeats, about one in nine distances between the minima, and one in seven Huang–Rhys factors, moved by 10% or more. Searching 26 crossings in all coordinates changed their barriers by about 20% of their mean, and lowered 5 by over 0.1 eV. In a small cell, VASP's HSE06 repeated 172 sums of the two relaxation energies to 0.3% of their mean in the wider gaps, and to 0.5% in the narrower. In one more it ended in another electronic state, and was 55% higher. A barrier that rests on an extended curve is rough. Searching 61 defects again, with three times the random moves, found a lower state at 7 of their 183 stable charges (4%).", "definitions": "Q is the mass-weighted distance along the straight line from the higher charge's minimum (x = 0) to the lower's (x = 1). A charge's relaxation energy is its energy at the other's structure above its own minimum. Its phonon energy is from the cell's curvature along Q about that minimum, and its Huang–Rhys factor counts the phonons in its relaxation. A barrier on the curves is the least classical energy at which the two states meet, with the carrier at its band's edge. Tunnelling or a crossing off the line can make a real activation energy far lower, and a repulsive centre's field adds to it. Marcus's is (released − λ)²/4λ, for the mean relaxation energy λ, where the two are within twofold. A capture is inverted if it releases more than the final charge's relaxation energy. Light's energies are vertical ones, between the level and that band's edge. They're given where they lie in the gap and both charges keep the carrier on the defect, and don't show that it glows. A width is at half height, for a Gaussian. It takes one vibration along the line for all those in the cell, and so is narrower than they would give wherever soft and stiff ones both take part. A cross-section is for direct capture by many phonons alone, into one final structure, and is the coefficient over √(3kT/m), with the density-of-states mass. It leaves out capture through excited or hydrogen-like states, other vibrations, Auger capture and light, so a real one can be far larger. The carrier is taken to be in its band, though many oxides trap holes by themselves. A host's atom between the sites, with an empty site beside it, has sometimes just swung aside by about 1 Å, with its bonds whole. A small v is a vacancy.", "notes_with_values_in_HSE06_unless_they_name_another_method": ["Some of these results are doubtful; see the notes after them."], "band_gap_eV": {"HSE06": 8.11, "DD-r²SCAN": 10.15, "HISS": 9.45, "r²SCAN": 7.15}, "level_above_valence_band_eV": {"HSE06": 5.95, "DD-r²SCAN": 7.19, "HISS": 6.82, "r²SCAN": 5.13}, "distance_between_the_minima_u½Å": {"HSE06": 2.53, "DD-r²SCAN": 2.54, "HISS": 2.55, "r²SCAN": 2.55}, "longest_move_of_an_atom_Å": {"HSE06": 0.19, "DD-r²SCAN": 0.2, "HISS": 0.19, "r²SCAN": 0.19}, "part_of_each_relaxation_energy_from_ions_beyond_the_cell_eV": 0.39, "states": [{"charge": 1, "net_spin_μB": 0, "structure_in_HSE06": "One Sn lies on a 6-fold site of Al, with 6 O at 1.97 to 2.07 Å.", "relaxation_energy_eV": {"HSE06": 1.8, "DD-r²SCAN": 1.94, "HISS": 1.97, "r²SCAN": 1.75}, "phonon_energy_meV": {"HSE06": 44, "DD-r²SCAN": 46, "HISS": 46, "r²SCAN": 43}, "Huang_Rhys_factor": {"HSE06": 35.0, "DD-r²SCAN": 37.0, "HISS": 38.0, "r²SCAN": 35.0}}, {"charge": 0, "net_spin_μB": 1, "structure_in_HSE06": "One Sn lies on a 6-fold site of Al, with 6 O at 2.07 to 2.21 Å.", "relaxation_energy_eV": {"HSE06": 1.77, "DD-r²SCAN": 1.99, "HISS": 2.01, "r²SCAN": 1.71}, "phonon_energy_meV": {"HSE06": 44, "DD-r²SCAN": 46, "HISS": 46, "r²SCAN": 43}, "Huang_Rhys_factor": {"HSE06": 35.0, "DD-r²SCAN": 38.0, "HISS": 39.0, "r²SCAN": 34.0}}], "electron_capture": {"reaction": "Sn_Al(+1) + e⁻ → Sn_Al(0)", "centre": "attractive", "energy_released_eV": {"HSE06": 2.16, "DD-r²SCAN": 2.96, "HISS": 2.62, "r²SCAN": 2.02}, "barrier_rests_on_an_extended_curve_in": "HSE06, DD-r²SCAN, HISS and r²SCAN", "barrier_on_the_curves_eV": {"HSE06": 0.03, "HISS": 0.05, "r²SCAN": 0.02}, "Marcus's_barrier_eV": {"HSE06": 0.02, "DD-r²SCAN": 0.13, "HISS": 0.05, "r²SCAN": 0.01}, "emitted_light_eV": {"HSE06": 0.39, "DD-r²SCAN": 0.98, "HISS": 0.61, "r²SCAN": 0.32}, "its_width_at_0_K_eV": {"DD-r²SCAN": 0.75}, "absorbed_light_that_frees_the_carrier_eV": {"HSE06": 3.96, "DD-r²SCAN": 4.91, "HISS": 4.59, "r²SCAN": 3.77}, "doubts_on_the_cross_section": "A value over 1.1e-13 cm² passes what s-wave scattering allows at 300 K, so it only shows that the capture is very fast.", "direct_multiphonon_cross_section_at_300_K_cm²": {"HSE06": 1e-12, "DD-r²SCAN": 7.6e-14, "HISS": 5e-13, "r²SCAN": 1.2e-12}, "its_range_among_the_hybrids_in_decades": 1.1, "in_HSE06": {"coupling_eV_per_u½Å": 0.17, "coupling_taken_at": "Sn_Al(0)", "Sommerfeld_factor_at_300_K": 10.0, "coefficient_at_300_K_cm³_per_s": 1.9e-05, "cross_section_cm²": {"150 K": 1.9e-12, "450 K": 7.1e-13}, "its_activation_energy_near_300_K_eV": -0.02}}, "hole_capture": {"reaction": "Sn_Al(0) + h⁺ → Sn_Al(+1)", "centre": "neutral", "energy_released_eV": {"HSE06": 5.95, "DD-r²SCAN": 7.19, "HISS": 6.82, "r²SCAN": 5.13}, "barrier_on_the_curves_eV": {"HSE06": "over 2.5", "DD-r²SCAN": "over 2.5", "HISS": "over 2.5"}, "Marcus's_barrier_eV": {"HSE06": 2.43, "DD-r²SCAN": "over 2.5", "HISS": "over 2.5", "r²SCAN": 1.67}, "emitted_light_eV": {"HSE06": 4.15, "DD-r²SCAN": 5.24, "HISS": 4.85, "r²SCAN": 3.38}, "its_width_at_0_K_eV": {"HSE06": 0.73, "DD-r²SCAN": 0.77, "HISS": 0.77, "r²SCAN": 0.72}, "absorbed_light_that_frees_the_carrier_eV": {"HSE06": 7.72, "DD-r²SCAN": 9.17, "HISS": 8.83, "r²SCAN": 6.83}, "doubts_on_the_cross_section": "In HSE06 the capture releases over three times its relaxation energy, where one vibration gives far too little, and other routes usually take over.", "direct_multiphonon_cross_section_at_300_K_cm²": {"HSE06": "under 1e-24", "DD-r²SCAN": "under 1e-24", "HISS": "under 1e-24", "r²SCAN": "under 1e-24"}, "in_HSE06": {"coupling_eV_per_u½Å": 0.012, "coupling_taken_at": "Sn_Al(+1)", "Sommerfeld_factor_at_300_K": 1.0}}, "agreement_between_methods": {"the_level_lies": {"in the gap's upper half": "HSE06, DD-r²SCAN, HISS and r²SCAN"}, "the_lower_barrier_on_the_curves_is": {"the electron's": "HSE06, DD-r²SCAN, HISS and r²SCAN"}, "the_electron's_capture_is": {"inverted": "HSE06, DD-r²SCAN, HISS and r²SCAN"}, "the_hole's_capture_is": {"inverted": "HSE06, DD-r²SCAN, HISS and r²SCAN"}, "range_of_λ_among_the_hybrids_as_percent_of_its_mean": 11}, "atoms_in_HSE06": {"orbital_that_takes_the_carrier": "By Löwdin's projections at x = 0.5 and one k-point, which can make like atoms differ, it has 45% on Sn1 (mostly s), 10% on O2 (mostly p), 10% on O1 (mostly p) and 10% on O3 (mostly p), and 2% on the half of the atoms that is furthest from the defect.", "bonds_and_near_distances_that_change_most_Å_from_+1_to_0": ["O6–Sn1 2.074 → 2.214", "O5–Sn1 2.074 → 2.213", "O4–Sn1 2.074 → 2.213", "O1–Sn1 1.966 → 2.066", "O2–Sn1 1.966 → 2.066", "O3–Sn1 1.966 → 2.066"], "columns": "atom | place at x = 0, in Å from the defect's middle | move to x = 1, in Å | moments at x = 0 and 1, in μB | Bader charges likewise", "nearest_atoms": ["Sn1 | 0.00 0.00 0.00 | 0.00 0.00 0.17 | 0.00 0.38 | 2.61 2.04", "O1 | 1.78 -0.10 0.82 | 0.18 -0.01 -0.03 | 0.00 0.12 | -1.58 -1.62", "O2 | -0.98 -1.49 0.82 | -0.10 -0.15 -0.03 | 0.00 0.12 | -1.58 -1.62", "O3 | -0.80 1.60 0.82 | -0.08 0.16 -0.03 | 0.00 0.12 | -1.58 -1.62", "O4 | -1.50 -0.04 -1.43 | -0.01 0.00 -0.01 | 0.00 0.03 | -1.62 -1.65", "O5 | 0.72 1.32 -1.43 | 0.00 0.01 -0.01 | 0.00 0.03 | -1.62 -1.65", "O6 | 0.79 -1.28 -1.43 | 0.01 -0.01 -0.01 | 0.00 0.03 | -1.62 -1.65"]}, "curves_in_HSE06": {"columns": "x | Q in u½Å | the cell's energy in eV above its own minimum, of Sn_Al(+1) | of Sn_Al(0). Brackets mark a point that the curve leaves out, as one charge's electrons are changing their state there or before it, and a dash one that wasn't obtained.", "points": ["-1.29 | -3.27 | 2.605 | –", "-0.95 | -2.41 | 1.405 | –", "-0.63 | -1.59 | 0.605 | (2.781)", "-0.31 | -0.79 | 0.145 | (2.103)", "0.00 | 0.00 | 0.000 | 1.376", "0.25 | 0.63 | 0.093 | 0.806", "0.50 | 1.26 | 0.364 | 0.365", "0.75 | 1.90 | 0.805 | 0.092", "1.00 | 2.53 | 1.404 | 0.000", "1.31 | 3.31 | 2.349 | 0.138", "1.65 | 4.17 | 3.600 | 0.593", "2.00 | 5.06 | 5.131 | 1.387", "2.39 | 6.04 | 6.998 | 2.581"]}, "host_crystal": {"primitive_cell_Å": ["-4.7596 0.0000 0.0000", "2.3798 -4.1219 0.0000", "-2.3798 1.3740 4.3321"], "supercell_matrix": [[-2, -3, -1], [0, 2, -1], [3, 0, -1]], "nearest_image_Å": 12.7, "means_over_directions_in_r²SCAN": {"optical_permittivity": 3.1, "static_permittivity": 10.1, "mean_longitudinal_optical_phonon_meV": 108}, "masses_of_one_band_and_valley_in_HSE06": {"electron": {"density_of_states": 0.38, "harmonic_mean": 0.38}, "hole": {"density_of_states": 2.1, "harmonic_mean": 0.9}}}, "notes_on_the_results": {"notes_with_values_in_HSE06_unless_they_name_another_method": ["Sn_Al(0) is never the lowest charge (a negative U), by at least 0.13 eV: +1 and -1 are equal at 5.83 eV from the valence band's edge."]}, "run_times": ["HSE06 relaxation and search for lower electronic states in our DFT code, 3 runs (190 atoms): 17 to 20 s each on one H100.", "HSE06 in our DFT code: both charges' relaxations, the points of both curves, and the searches for lower electronic states (190 atoms): 131 s on one H100.", "HSE06 relaxation of the perfect supercell, and band edges in the primitive cell, in our DFT code (190 atoms): 22 s on one H200.", "HSE06 electron–phonon couplings with the band edges in our DFT code (190 atoms): 115 s on one H100.", "DD-r²SCAN in our DFT code: both charges' relaxations, the points of both curves, and the searches for lower electronic states (190 atoms): 242 s on one H100.", "DD-r²SCAN relaxation of the perfect supercell, and band edges in the primitive cell, in our DFT code (190 atoms): 14 s on one H200.", "HISS in our DFT code: both charges' relaxations, the points of both curves, and the searches for lower electronic states (190 atoms): 168 s on one H100.", "HISS relaxation of the perfect supercell, and band edges in the primitive cell, in our DFT code (190 atoms): 28 s on one H200.", "r²SCAN in our DFT code: both charges' relaxations, the points of both curves, and the searches for lower electronic states (190 atoms): 525 s on 32 vCPUs (AMD EPYC 9755).", "r²SCAN relaxation of the perfect supercell, and band edges in the primitive cell, in our DFT code (190 atoms): 12 s on 32 vCPUs (AMD EPYC)."]}